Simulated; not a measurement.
{"property": "binding energies and charge levels of a defect pair", "host": "monoclinic ZrO₂", "formula": "ZrO2", "space_group": "P2_1/c", "defect": "F on a site of O next to Sc on a site of Zr", "symbol": "F_O–Sc_Zr", "method": "The defects' values and the gaps are calculated by DFT, and not measured. The main ones are the hybrid HSE06's, with PBE0's and r²SCAN's beside them where those were obtained. The program is the DFT code, a plane-wave PAW code, at 420 eV, with one mean-value k-point in each supercell. In every functional the cell is held at r²SCAN's lattice, and the host's sites and the distances between them are r²SCAN's. At each charge r²SCAN relaxed many starts in the small cell (sites, bonds made or broken, spins and random moves), and the best of those in the main cell. HSE06 then relaxed the best few at the charges that might be stable, with further starts where a carrier might settle on one atom. PBE0, whose gap is wider, relaxed HSE06's lowest states again. Charged cells have Kumagai and Oba's correction (Phys. Rev. B 89, 195205), by our own code, with the static permittivity. Band edges are the perfect crystal's in the same functional, a hybrid's from a coarse mesh plus r²SCAN's change to a fine one, and they aren't shifted to the measured gap. As a check of the size, r²SCAN's lowest structures were relaxed again in the large cell. There is no spin–orbit coupling, dispersion term or vibrational energy. Each run's spin is collinear and fixed. Open shells with no net spin were tried only on dangling bonds in a covalent crystal, or where some moments had turned over by themselves. Holes on separate anions were mostly tried only with parallel spins, so their net spin is undecided.", "known_error": "Against 60 measured levels of pairs, most of them in Si and none a deep one in an oxide, this method's HSE06 missed by 0.09 eV on average and by at most 0.42, so close levels or spins may be in the wrong order, and 14 of the 60 came out metastable or at or beyond a band's edge. Against 18 measured binding energies HSE06 missed by 0.21 eV on average and by at most 0.74, nearly always binding too strongly. Other functionals' values weren't checked against measurements. Levels in wide-gap oxides and nitrides are probably less sure, since they move with the share of exact exchange. The large cell moved about 95% of r²SCAN's levels and bindings by 0.09 eV or less, though it tends to move a layered host's further. Searching 61 defects again, with three times the random moves, found a lower state in HSE06 for 5 of them, by 0.2 to 0.5 eV, and at 7 of 183 stable charges.", "definitions": "The two parts are nearest neighbours of their kinds of site, and an interstitial lies beside its partner or on an atom beside it. A binding energy is the separate parts' energy less the pair's, so it's positive where they attract. At a fixed charge the parts share it in the cheapest way that their counted states allow, which may leave a hole (h⁺) or an electron (e⁻) to the crystal. At a given Fermi level each has its own stable charge, and electrons come and go at that level. A neutral defect is the lowest of its neutral state and its charged ones with their carriers given to the crystal, at the band's edge or self-trapped. Each charge has the lowest sites, shape and spin that were found for it, so a level may join states on unlike sites. Levels are thermodynamic. Stable charges, structures and unlabelled values are HSE06's. A level at or just beyond an edge is of a localised state, and may lie inside the real gap, above all where HSE06's is too narrow. Another functional's values are for the same charges, from its own valence band, and may lie outside its own gap. They're left out where no such state was obtained in it, or its lowest isn't counted. A state isn't counted if a carrier has over 30% of its weight spread on the far half of the atoms, so shallow, hydrogen-like levels are missing, and such a donor or acceptor shows as charged across the gap. Nor is one in which the host breaks down at an extreme charge, by joining its anions with more holes than the parts bring or by further atoms leaving their sites, though most that have a milder charge's shape do count, as do most pairs with v_O at +2. Such states weren't searched in full. A state's energy is its cell's less the perfect cell's, with its electrons exchanged at the valence band's top and no reservoir for its atoms. Its nearest atoms are in Å from its middle. An atom's moment is the spin in its share of the cell, which can be a neighbour's dangling bond's. A small v is a vacancy.", "notes_with_values_in_HSE06_unless_they_name_another_method": ["Some of these results are doubtful; see the notes after them."], "band_gap_eV": {"HSE06": 5.21, "PBE0": 5.97, "r2SCAN": 4.16}, "binding_energies": {"at_fixed_charge": [{"reaction": "F_O(+1) + Sc_Zr(0) → F_O–Sc_Zr(+1)", "binding_eV": {"HSE06": 0.18, "PBE0": 0.18}}, {"reaction": "F_O(+1) + Sc_Zr(-1) → F_O–Sc_Zr(0)", "binding_eV": {"HSE06": 0.47, "PBE0": 0.47, "r2SCAN": 0.46, "r2SCAN_in_the_large_cell": 0.46}}], "by_fermi_level_in_HSE06": [{"fermi_level": "the host's own trapped hole's", "reaction": "F_O(+1) + Sc_Zr(+1) + e⁻ → F_O–Sc_Zr(+1)", "doubt": "Undecided, since in HSE06 it would move by -1.3 eV with the rearranged states that aren't counted.", "binding_eV": {"HSE06": 0.01}}, {"fermi_level": "mid-gap", "reaction": "F_O(+1) + Sc_Zr(-1) → F_O–Sc_Zr(0)", "binding_eV": {"HSE06": 0.47}}, {"fermi_level": "the conduction band's bottom", "reaction": "F_O(0) + Sc_Zr(-1) → F_O–Sc_Zr(0) + e⁻", "binding_eV": {"HSE06": 0.33}}], "between_neutral_defects_in_HSE06": {"binding_eV": {"HSE06": 4.96}, "with_their_carriers_in_the_crystal": []}, "further_apart_in_r2SCAN": {"charge": 0, "about": "Some pairings beyond nearest neighbours, on the nearest pair's kinds of site, each relaxed once at its spin, with no search. A negative energy means that it's bound more strongly.", "pairings": [{"sites_apart_Å": 3.61, "energy_above_the_nearest_pair_eV": {"r2SCAN": 0.29}}, {"sites_apart_Å": 3.75, "energy_above_the_nearest_pair_eV": {"r2SCAN": 0.32}}, {"sites_apart_Å": 3.96, "energy_above_the_nearest_pair_eV": {"r2SCAN": 0.3}}, {"sites_apart_Å": 4.31, "energy_above_the_nearest_pair_eV": {"r2SCAN": 0.3}}, {"sites_apart_Å": 4.57, "energy_above_the_nearest_pair_eV": {"r2SCAN": 0.3}}, {"sites_apart_Å": 4.81, "energy_above_the_nearest_pair_eV": {"r2SCAN": 0.31}}, {"sites_apart_Å": 4.91, "energy_above_the_nearest_pair_eV": {"r2SCAN": 0.29}}, {"sites_apart_Å": 5.02, "energy_above_the_nearest_pair_eV": {"r2SCAN": 0.31}}]}}, "stable_charges_in_HSE06": [1, 0], "charge_transition_levels": [{"transition": "(+1/0)", "above_valence_band_eV": {"HSE06": 0.29, "PBE0": 0.68}, "below_conduction_band_in_HSE06_eV": 4.91}], "parts_alone": {"F_O": {"stable_charges_in_HSE06": [1, 0], "charge_transition_levels": [{"transition": "(+1/0)", "above_valence_band_eV": {"HSE06": 5.07, "PBE0": 5.48}, "below_conduction_band_in_HSE06_eV": 0.14}]}, "Sc_Zr": {"stable_charges_in_HSE06": [1, 0, -1], "charge_transition_levels": [{"transition": "(+1/0)", "above_valence_band_eV": {"HSE06": 0.34, "PBE0": 0.73}, "below_conduction_band_in_HSE06_eV": 4.87}, {"transition": "(0/-1)", "above_valence_band_eV": {"HSE06": 0.58, "PBE0": 0.97, "r2SCAN": 0.08, "r2SCAN_in_the_large_cell": 0.07}, "below_conduction_band_in_HSE06_eV": 4.62}]}}, "states": [{"method": "HSE06", "charge": 1, "stable_for_fermi_levels_eV": [0.0, 0.29], "net_spin_μB": 1, "structure": "One F lies on a 3-fold site of O, with 2 Zr at 2.18 to 2.30 Å, 1 Sc at 2.19 Å and 5 O at 2.54 to 2.79 Å. One Sc lies on a 7-fold site of Zr, with 6 O at 2.07 to 2.22 Å and 1 F at 2.19 Å. Those two atoms are 2.19 Å apart. Its largest moments, in μB, are 0.85 on O.", "energy_eV": {"HSE06": 1808.477}, "of_which_Kumagai_Oba_correction_eV": 0.014, "nearest_atoms": ["F -0.73 -0.72 0.39", "Sc 0.73 0.72 -0.39", "O 2.16 -0.45 -1.33", "O 1.66 2.25 -1.56", "O 1.26 2.18 1.08", "O -1.09 1.85 -0.63", "O -0.24 -0.02 -2.18", "Zr -2.48 -1.98 0.09", "O 1.61 -0.40 1.31", "Zr 0.14 -1.51 2.36", "O -1.60 -2.58 1.94", "O -1.09 -0.01 3.02", "O -3.03 -0.43 -1.29", "O -1.18 -3.37 -0.65", "O -3.48 -0.38 1.32"], "next_state_found": {"method": "HSE06", "higher_by_eV": {"HSE06": 0.06}, "net_spin_μB": 1, "structure": "One F lies on a 3-fold site of O, with 2 Zr at 2.16 to 2.32 Å, 1 Sc at 2.18 Å and 3 O at 2.53 to 2.71 Å. One Sc lies on a 7-fold site of Zr, with 6 O at 2.07 to 2.31 Å and 1 F at 2.18 Å. Those two atoms are 2.18 Å apart. Its largest moments, in μB, are 0.83 on O."}}, {"method": "HSE06", "charge": 0, "stable_for_fermi_levels_eV": [0.29, 5.2], "net_spin_μB": 0, "structure": "One F lies on a 3-fold site of O, with 2 Zr at 2.16 to 2.28 Å, 1 Sc at 2.20 Å and 4 O at 2.53 to 2.77 Å. One Sc lies on a 7-fold site of Zr, with 6 O at 2.05 to 2.34 Å and 1 F at 2.20 Å. Those two atoms are 2.20 Å apart.", "energy_eV": {"HSE06": 1808.77}, "of_which_Kumagai_Oba_correction_eV": 0, "nearest_atoms": ["F -0.65 -0.80 0.39", "Sc 0.65 0.80 -0.39", "O -1.13 1.79 -0.62", "O -0.19 -0.02 -2.18", "O 1.30 2.20 1.10", "O 1.72 2.26 -1.55", "Zr -2.43 -1.99 0.10", "O 2.19 -0.43 -1.31", "Zr 0.20 -1.52 2.38", "O 1.66 -0.39 1.35", "O -1.55 -2.59 1.97", "O -1.03 -0.01 3.03", "O -1.13 -3.39 -0.62", "O -3.01 -0.47 -1.27", "O -3.42 -0.39 1.34"], "next_state_found": {"method": "HSE06", "higher_by_eV": {"HSE06": 0.09}, "net_spin_μB": 0, "structure": "One Sc lies on a 7-fold site of Zr, with 6 O at 2.06 to 2.28 Å and 1 F at 2.29 Å. One F lies on a 3-fold site of O, with 2 Zr at 2.16 to 2.18 Å, 1 Sc at 2.29 Å and 5 O at 2.52 to 2.79 Å. Those two atoms are 2.29 Å apart."}}, {"method": "HSE06", "charge": -1, "stable_for_fermi_levels_eV": null, "net_spin_μB": 1, "structure": "One F lies on a 3-fold site of O, with 1 Sc at 2.19 Å, 2 Zr at 2.22 to 2.25 Å and 6 O at 2.52 to 2.84 Å. One Sc lies on a 7-fold site of Zr, with 6 O at 2.05 to 2.33 Å and 1 F at 2.19 Å. Those two atoms are 2.19 Å apart. Its largest moments, in μB, are 0.33 on Zr.", "energy_eV": {"HSE06": 1813.969}, "of_which_Kumagai_Oba_correction_eV": 0.117}], "search": {"charges_tried": [-2, -1, 0, 1, 2], "r2SCAN_relaxations_in_the_small_cell": 273, "r2SCAN_relaxations_in_the_main_cell": 11, "HSE06_relaxations": 12}, "host_crystal": {"lattice": "relaxed in r²SCAN", "primitive_cell_Å": ["5.1540 0.0000 -0.0098", "0.0000 5.2256 0.0000", "-0.8618 0.0000 5.2606"], "atoms_Å": ["Zr 0.9036 0.2201 1.5249", "Zr 3.3885 5.0055 3.7259", "Zr 3.8195 2.8328 1.0956", "Zr 0.4727 2.3927 4.1552", "O -0.1904 3.8812 2.7459", "O 4.4826 1.3444 2.5049", "O 4.0516 1.2684 5.1352", "O 0.2405 3.9572 0.1156", "O 1.6574 0.8734 3.4432", "O 2.6348 4.3522 1.8076", "O 2.2039 3.4861 4.4379", "O 2.0883 1.7394 0.8129"], "static_permittivity_in_r2SCAN_xx_yy_zz": [22.5, 21.0, 16.8], "supercells": {"small": {"atoms": 72, "nearest_image_Å": 9.6}, "main": {"atoms": 144, "nearest_image_Å": 12.5, "matrix": [[-1, -2, -1], [1, -2, 1], [-2, 1, 1]], "k_point": [0.23, -0.23, 0.208]}, "large": {"atoms": 288, "nearest_image_Å": 16}}}, "notes_on_the_results": {"notes_with_values_in_HSE06_unless_they_name_another_method": ["Sc_Zr(+1) has a state in which atoms of the host have joined or left their sites to take the further holes, which isn't counted. It would lie under the less positive charges for a Fermi level below 1.00 eV. The state that is given lies 1.08 eV above it.", "Sc_Zr(+2) has a state in which atoms of the host have joined or left their sites to take the further holes, which isn't counted. It would lie under the less positive charges for a Fermi level below 0.79 eV.", "In HSE06 the host traps a hole by itself, 0.17 eV from the band's edge, so a further one that a defect holds no more than 0.05 eV deeper isn't counted."]}, "run_times": ["search of many r²SCAN relaxations, four at a time, in the small cell, 8 runs (72 atoms): 650 to 1,237 s each on 16 vCPUs (AMD EPYC).", "r²SCAN relaxation, in the main cell, 20 runs: 39 to 227 s each on 8 vCPUs (AMD EPYC).", "HSE06 band edges, in the primitive cell (12 atoms): 15 s on 32 vCPUs (AMD EPYC).", "r²SCAN band edges, in the primitive cell, 2 runs (12 atoms): 4 to 33 s each on 32 vCPUs (AMD EPYC).", "HSE06 relaxation, in the main cell, 13 runs: 6 to 32 s each on one H100.", "r²SCAN relaxation, in the large cell, 2 runs: 4 to 6 s each on one H100.", "PBE0 relaxation, in the main cell, 5 runs: 5 to 12 s each on one H100.", "PBE0 band edges, in the primitive cell (12 atoms): 13 s on 32 vCPUs (AMD EPYC)."]}